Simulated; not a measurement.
{"formula": "Sm2MnGa6", "space_group": "Fm-3m", "property": "magnetic moments under pressure", "method": {"name": "r²SCAN, from cells of slightly less and more volume with the shape and atoms relaxed, at 0 K", "program": "our DFT code", "known_error": "In our tests of r²SCAN on three strongly magnetic metals, the net moment's fall with pressure was within 12% of the measured one in two of them, but three times too small in YFe₂, and in 29 crystals whose d ln m/d ln V was 1 or more, another meta-GGA found no magnetic order in half, and typically differed by a factor of two in the rest; none of those tests used our PAW files with 4f in the core."}, "notes": ["The remaining notes are on the crystal's structure and ground state.", "Sm is calculated as trivalent, with its 4f electrons held in the core, so their moment and levels are left out. Its PAW file is pslibrary's, regenerated with an added f projector that was set by agreement with VASP.", "r²SCAN can give a metal moments that are too large, or that the real one lacks, and can choose the wrong order."], "values": {"log_moment_slope_with_log_volume": 1.08, "hydrostatic_bulk_modulus_GPa": 80.4}, "structure": {"cell": {"a": 8.806}, "sites": [["Sm", "8c", 0.25, 0.25, 0.25], ["Mn", "4a", 0, 0, 0], ["Ga", "24e", 0.2842, 0, 0]], "relaxed_in": "r²SCAN", "starting_structure": "a calculated one from the Materials Project"}, "ground_state": {"method": "r²SCAN", "program": "our DFT code", "energy_above_hull_meV_per_atom": 0, "magnetic_order_without_4f_moments": "ferromagnetic"}, "notes_on_the_results": {"notes": ["With 2% less and more volume (steps of 0.02 in ln V), and the shape and atoms relaxed, in the same magnetic order, the pressure changes by +1.69 and −1.53 GPa, which is a bulk modulus of 80.4 GPa.", "The integral of the spin density's size, which is 0.46 μB per atom, changes by −2.16% when squeezed and by +2.18% when stretched, so d ln m/d ln V is 1.08. The net moment changes by −0.042 and +0.041 μB per formula unit."]}, "run_times": {"this_property": ["Our DFT code, r²SCAN relaxation in a fixed cell, 3 runs (9 atoms, 8×8×8 k-mesh, spin-polarised, 3 steps): 13 to 15 s each on 16 vCPUs (AMD EPYC), summing to 42 s."]}}